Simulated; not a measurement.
{"formula": "BaAgAuGa2", "space_group": "Imm2", "property": "plasma frequency and Fermi velocity", "method": {"name": "r²SCAN", "program": "The DFT code and BoltzTraP2 26.3.1", "known_error": "In our tests on 28 metals, its plasma frequencies missed the measured ones by 13% in the median and were mostly too high, most of all in the magnets Fe and FeSn, at 1.7 and 2.6 times the measured."}, "notes": ["BoltzTraP2 interpolated the bands from 278 irreducible k-points. The sums over the Fermi surface are at 300 K, without spin–orbit coupling. The plasma frequency is Drude's, unscreened. All electrons are taken to have one mean free path λ, which isn't calculated. Correlations that make electrons heavier are left out."], "values": {"plasma_frequency_eV": 4.35, "rms_fermi_velocity_1e5_m_per_s": 7.04, "resistivity_times_mean_free_path_1e-16_ohm_m2": 19.8, "lowest_plasma_frequency_eV": 4.14, "highest_plasma_frequency_eV": 4.68, "resistivity_times_mean_free_path_along_best_axis_1e-16_ohm_m2": 16.7, "resistivity_times_mean_free_path_along_worst_axis_1e-16_ohm_m2": 23.6}, "structure": {"cell": {"a": 4.65, "b": 4.634, "c": 10.77}, "sites": [["Ba", "2a", 0, 0, 0], ["Ag", "2b", 0, 0.5, 0.2404], ["Au", "2a", 0, 0, 0.3863], ["Ga", "2a", 0, 0, 0.6294], ["Ga", "2b", 0, 0.5, 0.7544]], "relaxed_in": "r²SCAN", "starting_structure": "a calculated one from the Alexandria database"}, "ground_state": {"method": "r²SCAN", "program": "dft", "energy_above_hull_meV_per_atom": 29, "magnetic_order": "none"}, "notes_on_the_results": {"notes": ["The plasma frequency is 4.68 eV along a, 4.20 along b and 4.14 along c, with a root mean square of 4.35. On their own k-mesh, these sums have 0.34 states per eV and atom at the Fermi level.", "The resistivity times λ is 16.7 × 10⁻¹⁶ Ω m² along a, 20.3 along b and 23.6 along c, with a harmonic mean of 19.8."]}, "run_times": {"this_property": ["r²SCAN single point with band energies, 3 runs (5 atoms, 432 k-points): from 25 s (bands at 110 k-points) to 50 s (bands at 278 k-points) on 4 vCPUs (AMD EPYC), summing to 1.9 min.", "BoltzTraP2, band interpolation and Boltzmann transport, 2 runs (5 atoms, 4 bands): 7 s (110 irreducible k-points) and 7 s (278 irreducible k-points) on 4 vCPUs (AMD EPYC).", "Together these used 8.6 vCPU-minutes."]}}